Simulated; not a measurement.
{"formula": "YScAu4Zn2", "space_group": "R-3m", "property": "plasma frequency and Fermi velocity", "method": {"name": "r²SCAN", "program": "The DFT code and BoltzTraP2 26.3.1", "known_error": "In our tests on 28 metals, its plasma frequencies missed the measured ones by 13% in the median and were mostly too high, most of all in the magnets Fe and FeSn, at 1.7 and 2.6 times the measured."}, "notes": ["BoltzTraP2 interpolated the bands from 1248 irreducible k-points. The sums over the Fermi surface are at 300 K, without spin–orbit coupling. The plasma frequency is Drude's, unscreened. All electrons are taken to have one mean free path λ, which isn't calculated. Correlations that make electrons heavier are left out."], "structure": {"cell": {"a": 4.555, "c": 24.897}, "sites": [["Y", "3a", 0, 0, 0], ["Sc", "3b", 0, 0, 0.5], ["Au", "6c", 0, 0, 0.1226], ["Au", "6c", 0, 0, 0.3891], ["Zn", "6c", 0, 0, 0.2434]], "relaxed_in": "r²SCAN", "starting_structure": "a calculated one from the Alexandria database"}, "values": {"plasma_frequency_eV": 5.87, "rms_fermi_velocity_1e5_m_per_s": 7.57, "resistivity_times_mean_free_path_1e-16_ohm_m2": 11.5, "lowest_plasma_frequency_eV": 4.8, "highest_plasma_frequency_eV": 6.34, "resistivity_times_mean_free_path_along_best_axis_1e-16_ohm_m2": 10.1, "resistivity_times_mean_free_path_along_worst_axis_1e-16_ohm_m2": 15.8}, "ground_state": {"method": "r²SCAN", "program": "dft", "energy_above_hull_meV_per_atom": 58, "magnetic_order": "none"}, "notes_on_the_results": {"notes": ["The plasma frequency is 6.34 eV in the ab plane and 4.80 along c, with a root mean square of 5.87. On their own k-mesh, these sums have 0.43 states per eV and atom at the Fermi level.", "The resistivity times λ is 10.1 × 10⁻¹⁶ Ω m² in the ab plane and 15.8 along c, with a harmonic mean of 11.5."]}, "run_times": {"this_property": ["r²SCAN single point with band energies (8 atoms, 338 k-points, bands at 58 k-points): 12 s on 4 vCPUs (AMD EPYC).", "r²SCAN single point with band energies, 6 runs (8 atoms, 338 k-points): from 11 s (bands at 169 k-points) to 27 s (bands at 1,248 k-points) on 16 vCPUs (AMD EPYC), summing to 98 s.", "BoltzTraP2, band interpolation and Boltzmann transport, 4 runs (8 atoms): from 8 s (5 bands, 58 irreducible k-points) to 21 s (6 bands, 1,248 irreducible k-points) on 4 vCPUs (AMD EPYC), summing to 56 s.", "Together these used 31 vCPU-minutes."]}}